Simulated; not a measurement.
{"formula": "VPt12Al3", "space_group": "P4/mmm", "property": "electric field gradients and quadrupole couplings", "method": {"name": "r²SCAN", "program": "dft", "known_error": "These runs use the DFT code's usual PAW data, as the ground state did."}, "notes": ["The gradients are for atoms at rest. Vzz is the tensor's principal value of largest size. A coupling is the size of eQVzz/h, for the isotope's tabulated quadrupole moment Q (Stone, IAEA, INDC(NDS)-0833, 2021). A site's number counts its element's sites in the structure's order.", "Spin–orbit coupling is left out, which can move the gradients at and beside Pt. In our tests it moved some heavy elements' by next to nothing, and Bi's in Bi₂Se₃ by over half.", "The gradients are those of the magnetic state, whose order, uneven filling of the orbitals or slight distortion can give a site a gradient or an asymmetry that the structure's symmetry forbids. Where it makes a site's atoms differ, the largest is given. An NQR line leaves out the hyperfine field of that order, which would split it.", "The remaining notes are on the crystal's structure and ground state.", "r²SCAN can give a metal moments that are too large, or that the real one lacks, and can choose the wrong order."], "caution": "Some of these results are doubtful; see the notes after them.", "values": {"sites": {"V": {"Vzz_1e21_V_per_m2": -2.6, "asymmetry": 0.0, "isotope": "51V", "quadrupole_coupling_size_MHz": 3.27, "highest_NQR_line_MHz": 0.7}, "Pt1": {"Vzz_1e21_V_per_m2": -8.85, "asymmetry": 0.0, "Vzz_axis": "along c"}, "Pt2": {"Vzz_1e21_V_per_m2": -9.99, "asymmetry": 0.0, "Vzz_axis": "along c"}, "Pt3": {"Vzz_1e21_V_per_m2": -10.8, "asymmetry": 0.0, "Vzz_axis": "along c"}, "Pt4": {"Vzz_1e21_V_per_m2": -8.62, "asymmetry": 0.01, "Vzz_axis": "at right angles to c"}, "Pt5": {"Vzz_1e21_V_per_m2": -12.2, "asymmetry": 0.13, "Vzz_axis": "at right angles to c"}, "Al1": {"Vzz_1e21_V_per_m2": 0.06, "asymmetry": 0.0, "isotope": "27Al", "quadrupole_coupling_size_MHz": 0.22, "highest_NQR_line_MHz": 0.066}, "Al2": {"Vzz_1e21_V_per_m2": 0.01}}}, "structure": {"cell": {"a": 3.891, "c": 15.557}, "sites": [["V", "1a", 0, 0, 0], ["Pt", "1c", 0.5, 0.5, 0], ["Pt", "1d", 0.5, 0.5, 0.5], ["Pt", "2h", 0.5, 0.5, 0.2492], ["Pt", "4i", 0, 0.5, 0.1236], ["Pt", "4i", 0, 0.5, 0.375], ["Al", "1b", 0, 0, 0.5], ["Al", "2g", 0, 0, 0.2538]], "relaxed_in": "r²SCAN", "starting_structure": "a calculated one from the Alexandria database"}, "ground_state": {"method": "r²SCAN", "program": "dft", "energy_above_hull_meV_per_atom": 3, "magnetic_order": "antiferromagnetic", "kind_of_order_is_decided_in_this_method": false}, "notes_on_the_results": {"notes": ["By Löwdin's projections in the DFT code, Pt2's d orbitals hold 8.95 electrons, and dxy + dx²−y² − (dxz + dyz)/2 − dz² is +0.06, with z along the axis of Vzz; Pt3's d orbitals hold 8.98 electrons, and dxy + dx²−y² − (dxz + dyz)/2 − dz² is +0.06, with z along the axis of Vzz; Pt5's d orbitals hold 8.97 electrons, and dxy + dx²−y² − (dxz + dyz)/2 − dz² is +0.05, with z along the axis of Vzz. These counts move charge from anions to cations, so they compare only between sites with like neighbours, and to about 0.03 electron. A positive imbalance makes Vzz more positive, but uneven p orbitals, which aren't counted, often outweigh it.", "The gradient at Pt1, Pt2, Pt3, Pt4 and Pt5 is what is left of large parts that cancel.", "At V, Al1 and Al2, a coarser mesh of k-points may change the gradient by up to a quarter, or by 0.04 × 10²¹ V/m² where it is small.", "We haven't compared a gradient at Pt1, Pt2, Pt3, Pt4 and Pt5 with measurement, so the known error doesn't cover it.", "At Al2 the asymmetry comes out as 0.00, and 27Al's coupling and highest NQR line as 0.032 and 0.009 MHz. Only Vzz is given as a value, and it shows only that the gradient is near zero, since in a metal so small a one may be mostly the k-mesh's noise.", "The remaining notes are on the crystal's structure and ground state.", "The magnetic order is undecided, since the lowest states are too close to rank with confidence."]}, "run_times": {"this_property": ["r²SCAN single point with electric field gradients (32 atoms, 242 k-points, spin-polarised): 5.2 min on 16 vCPUs (Intel Xeon).", "r²SCAN single point with electric field gradients on a coarser k-mesh as a check (32 atoms, 128 k-points, spin-polarised): 1.7 min on 16 vCPUs (Intel Xeon).", "r²SCAN single point (32 atoms, 576 k-points, spin-polarised): 3.2 min on 16 vCPUs (AMD EPYC).", "Together these used 2.7 vCPU-hours."]}}